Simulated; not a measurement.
{"guest": "B", "face": "Mo(100)", "about": "B on the face and between the atoms under it. That bears on whether it gathers at the face of a growing film of Mo, or is buried in it.", "coverage": "1 B atom in the cell, or 1.3 on each nm²", "method": "Plane-wave PAW DFT in VASP 6.6.1, with its usual datasets at 450 eV. rev-vdW-DF2 made the structures, from the proposals of the learned potential PET-MAD. RPBE, BEEF-vdW and r²SCAN+rVV10 are single points on those, with all lengths scaled to each one's own lattice. The face is an ideal one, in a small cell with no other defect, and energies are electronic unless they say otherwise. The slab is Mo56, 9.3 Å thick with its lowest 16 atoms held, in a cell of 0.79 nm² by 22.9 Å. Its k-mesh is 3×3 for structures and 4×4 shifted for energies, which are extrapolated from a Gaussian smearing of 0.2 eV, and have a dipole correction. The slab's runs have no spin, and each state was tested for a magnet from one start in rev-vdW-DF2. Against rev-vdW-DF2's, lengths are +0.9% in RPBE, +0.6% in BEEF-vdW, +0.0% in r²SCAN+rVV10. A depth is measured from the surface that a ball of radius 4 Å traces as it rolls over the film's nuclei. An atom is on the face where that is negative, shallow down to 2.15 Å, and deep from there to 4.3 Å.", "search": "PET-MAD relaxed 119 starts of the atom, on the face and under it, and found 9 minima that leave the other atoms on their sites. DFT relaxed the lowest few of each zone, and also started in up to three shallow holes where PET-MAD has no minimum. A zone's state is the lowest that ended there. Any structure in which whole planes of the film had slid was set aside, even if lower, since these values are for the unfaulted film. PET-MAD then tried 96 bands between near minima, and 48 pushes of the atom. A top is the highest saddle that DFT converged on the lowest route that was found between two states, and was followed down on both sides. A route may begin at any site on the face whose depth is less than −0.8 Å, since moves along the face are taken to be easier. A lower state or route may exist, and a hop this near the face needn't have the bulk's barrier. Last, as a test, each buried state with a film atom over 0.6 Å off its clean site was shaken at random, by about 0.08 Å an atom, and relaxed again. One such shake can miss an unstable state.", "known_errors": ["Our check against measurements, mostly quoted ones, had only lone atoms in pure metals, with no halogen and only two on a lattice site. It added the interstitials' zero-point energies. For the deepest H's energy against the enthalpy of solution in the bulk, in 14 cases (H), rev-vdW-DF2 was off by a mean 0.11 eV (24% of their mean size), and by 21% in the changes between them, which met our mark. The first figure is 42% in RPBE, 52% in BEEF-vdW and 23% in r²SCAN+rVV10. For the face's state against the deepest, beside the enthalpy of segregation, in 15 cases (C, S, Si and H), rev-vdW-DF2 was off by a mean 0.29 eV (23% of their mean size), and by 56% in the changes between them, which missed our mark. The first figure is 25% in RPBE, 25% in BEEF-vdW and 30% in r²SCAN+rVV10. Those on a lattice site were off by 0.70 eV (50%) and 0.75 eV (79%), against measurements that we had marked beforehand as weak.", "For the barriers against measured ones, most of which are of diffusion in the bulk and were set beside the inner hop's, in 15 cases (C, H, N and O), rev-vdW-DF2 was off by a mean 0.24 eV (18% of their mean size), and by 34% in the changes between them, which missed our mark. The first figure is 17% in RPBE, 19% in BEEF-vdW and 19% in r²SCAN+rVV10.", "In random samples, the differences between a case's states and tops moved by a mean 0.01 eV (1% of their mean size) and at most 0.10 eV, in 174 cases, with two more k-points each way in rev-vdW-DF2. Lone atoms' formation energies then moved by a mean 0.01 eV (1% of their mean size) and at most 0.14 eV, in 171 cases. The Bader charges' grid wasn't tested.", "Our DFT code, a second code with its own datasets, differed on the energies between states and tops by a mean 0.02 eV (1% of their mean size) and at most 0.14 eV, in 122 cases, and in r²SCAN+rVV10 by a mean 0.02 eV (1% of their mean size) and at most 0.15 eV, in 122 cases. It didn't repeat the formation energies.", "On lattice sites, a larger slab moved those differences in rev-vdW-DF2 by a mean 0.11 eV (13% of their mean size) and at most 0.53 eV, in 18 cases, and the formation energies by a mean 0.09 eV (5% of their mean size) and at most 0.59 eV, in 20 cases.", "Between the atoms, a larger slab moved those differences in rev-vdW-DF2 by a mean 0.08 eV (4% of their mean size) and at most 0.37 eV, in 9 cases, and the formation energies by a mean 0.05 eV (4% of their mean size) and at most 0.20 eV, in 9 cases.", "With three times the starts, on the same potential, 1 of 119 states and 1 of 15 tops were new or over 0.05 eV lower."], "states": {"on the face": {"formation_energy_eV": {"from": "BH3 less 3/2 H2, in the gas", "rev-vdW-DF2": -2.32, "RPBE": -2.09, "BEEF-vdW": -2.11, "r²SCAN+rVV10": -2.31, "range": "0.23 eV, 10% of their mean size", "signs": "agree"}, "in_rev-vdW-DF2": {"depth_Å": -1.27, "height_over_the_clean_face's_outermost_atoms_Å": 0.73, "nearest_neighbours_Å": {"Mo": [2.24, 2.24, 2.24, 2.24, 2.29]}, "bader_charge_e": -0.83, "largest_move_of_a_film_atom_Å": 0.32, "strain_energy_of_the_film_without_its_guests_on_the_structures_mesh_eV": 0.36, "wavenumbers_cm-1": "483 488 528", "it_and_its_neighbours_Å": "B 0.00 0.00 0.73; Mo 0.00 -2.12 0.03; Mo -2.12 0.00 0.03; Mo 2.12 0.00 0.03; Mo 0.00 2.12 0.03; Mo 0.00 0.00 -1.56"}}, "shallow": {"formation_energy_eV": {"from": "BH3 less 3/2 H2, in the gas", "rev-vdW-DF2": -0.74, "RPBE": -0.48, "BEEF-vdW": -0.57, "r²SCAN+rVV10": -0.64, "range": "0.26 eV, 43% of their mean size", "signs": "agree"}, "energy_over_that_on_the_face_eV": {"rev-vdW-DF2": 1.58, "RPBE": 1.6, "BEEF-vdW": 1.54, "r²SCAN+rVV10": 1.68, "range": "0.14 eV, 9% of their mean size", "signs": "agree"}, "in_rev-vdW-DF2": {"depth_Å": 0.29, "height_over_the_clean_face's_outermost_atoms_Å": -0.72, "nearest_neighbours_Å": {"Mo": [2.17, 2.27, 2.29, 2.29, 2.35, 2.43]}, "bader_charge_e": -0.85, "largest_move_of_a_film_atom_Å": 1.49, "strain_energy_of_the_film_without_its_guests_on_the_structures_mesh_eV": 1.61, "wavenumbers_cm-1": "352 483 605", "it_and_its_neighbours_Å": "B 0.00 0.00 -0.72; Mo -1.59 0.00 0.76; Mo 2.17 0.00 -1.41; Mo -0.09 -2.20 -1.35; Mo -0.09 2.20 -1.35; Mo -0.06 0.00 -3.07; Mo -2.29 0.00 -1.54"}}, "deep": {"formation_energy_eV": {"from": "BH3 less 3/2 H2, in the gas", "rev-vdW-DF2": 0.27, "RPBE": 0.42, "BEEF-vdW": 0.39, "r²SCAN+rVV10": 0.37, "range": "0.15 eV, 41% of their mean size", "signs": "agree"}, "energy_over_that_on_the_face_eV": {"rev-vdW-DF2": 2.59, "RPBE": 2.5, "BEEF-vdW": 2.5, "r²SCAN+rVV10": 2.68, "range": "0.18 eV, 7% of their mean size", "signs": "agree"}, "in_rev-vdW-DF2": {"depth_Å": 4.13, "height_over_the_clean_face's_outermost_atoms_Å": -4.46, "nearest_neighbours_Å": {"Mo": [2.0, 2.0, 2.21, 2.21, 2.21, 2.21]}, "bader_charge_e": -0.94, "largest_move_of_a_film_atom_Å": 0.56, "strain_energy_of_the_film_without_its_guests_on_the_structures_mesh_eV": 1.79, "wavenumbers_cm-1": "562 564 906", "it_and_its_neighbours_Å": "B 0.00 0.00 -4.46; Mo -0.01 0.00 -2.47; Mo 0.00 0.00 -6.47; Mo -2.21 0.00 -4.54; Mo 2.21 0.00 -4.54; Mo 0.00 -2.21 -4.53; Mo 0.00 2.21 -4.53"}}}, "barriers": {"rates": "By transition-state theory for one atom, at kT/h over the highest in free energy of the top and the two states, with no tunnelling or count of equivalent paths. Only that atom vibrates, harmonically and as in rev-vdW-DF2, with modes under 50 cm⁻¹ raised to that. At a top it has the two modes across its own motion.", "°C": [200, 300, 400], "from the face to the shallow state": {"route": "PET-MAD's route has 2 saddles, of which DFT tried the highest 2.", "inward": {"barrier_eV": {"rev-vdW-DF2": 2.13, "RPBE": 2.13, "BEEF-vdW": 2.12, "r²SCAN+rVV10": 2.25, "range": "0.13 eV, 6% of their mean size"}, "rev-vdW-DF2_zero_point_change_to_the_top_eV": -0.04, "rev-vdW-DF2_prefactor_at_300_°C_per_s": "1.0e+13", "log10_rate_constant_per_s": {"rev-vdW-DF2": [-9.4, -5.4, -2.6], "RPBE": [-9.3, -5.4, -2.6], "BEEF-vdW": [-9.2, -5.3, -2.5], "r²SCAN+rVV10": [-10.6, -6.4, -3.5], "range": [1.4, 1.1, 1.0]}}, "outward": {"barrier_eV": {"rev-vdW-DF2": 0.56, "RPBE": 0.53, "BEEF-vdW": 0.58, "r²SCAN+rVV10": 0.57, "range": "0.05 eV, 9% of their mean size"}, "rev-vdW-DF2_zero_point_change_to_the_top_eV": -0.03, "rev-vdW-DF2_prefactor_at_300_°C_per_s": "9.1e+12", "log10_rate_constant_per_s": {"rev-vdW-DF2": [7.3, 8.4, 9.1], "RPBE": [7.7, 8.6, 9.3], "BEEF-vdW": [7.1, 8.1, 8.9], "r²SCAN+rVV10": [7.2, 8.2, 9.0], "range": [0.6, 0.5, 0.4]}}, "top_in_rev-vdW-DF2": {"depth_Å": -0.8, "height_over_the_clean_face's_outermost_atoms_Å": 0.31, "nearest_neighbours_Å": {"Mo": [2.16, 2.17, 2.28, 2.3]}, "bader_charge_e": -0.69, "largest_move_of_a_film_atom_Å": 1.14, "strain_energy_of_the_film_without_its_guests_on_the_structures_mesh_eV": 1.35, "wavenumbers_cm-1": "319 575", "it_and_its_neighbours_Å": "B 0.00 0.00 0.31; Mo 0.03 -2.15 0.53; Mo 0.03 1.16 -1.53; Mo -2.06 0.95 0.01; Mo 2.08 0.93 0.01"}, "minima_on_its_two_sides_in_rev-vdW-DF2": {"outer": {"is": "on the face", "depth_Å": -1.27, "eV_against_the_top_on_the_structures_mesh": -2.15}, "inner": {"is": "with one of the film's atoms moved by over 1.5 Å", "depth_Å": 0.25, "eV_against_the_top_on_the_structures_mesh": -0.56}}}, "from the shallow state to the deep state": {"route": "PET-MAD's route has 7 saddles, of which DFT tried the highest 2. DFT tried the tops of 3 routes.", "inward": {"no_single_barrier_or_rate": "In rev-vdW-DF2 on the structures' mesh, the route passes a minimum 1.59 eV under this state, at a depth of -1.3 Å, from which it has to climb 3.94 eV. That minimum would hold the atom, and the top's height wouldn't give the time that this way takes.", "top_over_this_state_eV": {"rev-vdW-DF2": 2.34, "RPBE": 2.31, "BEEF-vdW": 2.38, "r²SCAN+rVV10": 2.61, "range": "0.30 eV, 12% of their mean size"}}, "outward": {"no_single_barrier_or_rate": "In rev-vdW-DF2 on the structures' mesh, the route passes a minimum 2.67 eV under this state, at a depth of -1.3 Å, from which it has to climb 1.59 eV. That minimum would hold the atom, and the top's height wouldn't give the time that this way takes.", "top_over_this_state_eV": {"rev-vdW-DF2": 1.33, "RPBE": 1.41, "BEEF-vdW": 1.42, "r²SCAN+rVV10": 1.61, "range": "0.28 eV, 19% of their mean size"}}, "top_in_rev-vdW-DF2": {"depth_Å": 2.82, "height_over_the_clean_face's_outermost_atoms_Å": -3.21, "nearest_neighbours_Å": {"Mo": [2.12, 2.16, 2.19, 2.22, 2.23, 2.4]}, "bader_charge_e": -0.78, "largest_move_of_a_film_atom_Å": 1.17, "strain_energy_of_the_film_without_its_guests_on_the_structures_mesh_eV": 3.29, "wavenumbers_cm-1": "537 647", "it_and_its_neighbours_Å": "B 0.00 0.00 -3.21; Mo -1.76 0.77 -2.33; Mo 1.46 0.70 -4.65; Mo -0.83 -1.50 -4.58; Mo 1.28 0.72 -1.54; Mo 1.53 -1.62 -3.05; Mo -0.67 -1.55 -1.50"}, "minima_on_its_two_sides_in_rev-vdW-DF2": {"outer": {"is": "deep", "depth_Å": 2.6, "eV_against_the_top_on_the_structures_mesh": -0.95}, "inner": {"is": "deep", "depth_Å": 3.86, "eV_against_the_top_on_the_structures_mesh": -0.34}}}}, "doubts": ["Some of these results are doubtful; see the notes after them."], "notes_on_the_results": {"doubts": ["The shallow state has one of the film's atoms 1.5 Å off its site, so its energy includes that rearrangement.", "The shallow state isn't the lowest that was found. A structure with one of the film's atoms moved by over 1.5 Å lies 0.05 eV lower, in rev-vdW-DF2 on the structures' mesh, and such structures weren't sought for themselves."]}, "run_times": ["rev-vdW-DF2 single points on a crystal at several volumes in VASP (1 atoms): 353 s on 16 vCPUs (AMD EPYC).", "RPBE single points on a crystal at several volumes in VASP (1 atoms): 25 s on 16 vCPUs (AMD EPYC).", "BEEF-vdW single points on a crystal at several volumes in VASP (1 atoms): 420 s on 16 vCPUs (AMD EPYC).", "r²SCAN+rVV10 single points on a crystal at several volumes in VASP (1 atoms): 94 s on 16 vCPUs (AMD EPYC).", "a search with the learned potential PET-MAD, 6 runs (56 to 57 atoms): 29 to 2,100 s each on 16 vCPUs (AMD EPYC, Intel Xeon).", "rev-vdW-DF2 relaxation of a slab in VASP, with the learned potential PET-MAD choosing the steps, 14 runs (56 to 57 atoms): 1,370 to 3,824 s each on 16 vCPUs (AMD EPYC, Intel Xeon).", "rev-vdW-DF2 single point on a slab in VASP, with Bader's charges by critic2, 6 runs (56 to 57 atoms): 827 to 1,481 s each on 16 vCPUs (AMD EPYC).", "RPBE, BEEF-vdW and r²SCAN+rVV10 single points on a slab in VASP, 6 runs (56 to 57 atoms): 3,671 to 6,762 s each on 16 vCPUs (AMD EPYC).", "rev-vdW-DF2 test for spin in VASP (56 atoms): 5,127 s on 16 vCPUs (AMD EPYC).", "rev-vdW-DF2 test for spin, force constants of a guest, and single point without it in VASP, 5 runs (57 atoms): 4,055 to 5,785 s each on 16 vCPUs (AMD EPYC, Intel Xeon).", "rev-vdW-DF2 search for a saddle in VASP, with the learned potential PET-MAD choosing the steps, 8 runs (57 atoms): 2,529 to 5,671 s each on 16 vCPUs (AMD EPYC, Intel Xeon).", "rev-vdW-DF2 relaxations from a saddle's two sides in VASP, with the learned potential PET-MAD choosing the steps, 4 runs (57 atoms): 5,051 to 11,360 s each on 16 vCPUs (AMD EPYC, Intel Xeon).", "rev-vdW-DF2 band between two minima in VASP, with the learned potential PET-MAD choosing the steps (57 atoms): 19,343 s on 32 vCPUs (Intel Xeon).", "rev-vdW-DF2 relaxation of a molecule, and its single points in four functionals, in VASP, 2 runs (2 to 4 atoms): 132 to 462 s each on 16 vCPUs (AMD EPYC)."]}